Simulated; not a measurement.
{"formula": "Y3AlSe6", "space_group": "Cmc2_1", "property": "electronic permittivity and Born charges", "method": {"name": "HSE06 perturbation theory, with the ions held, on the structure from r²SCAN+rVV10", "program": "dft", "known_error": "In our tests of HSE06 on 19 crystals without moments, the electronic permittivity was typically 2% from the measured one, and at worst 35% too low."}, "notes": ["The indices and the reflectance, at normal incidence, hold well below the gap and above the vibrations, and the polarisability is by Clausius and Mossotti's relation. A single permittivity is a mean over directions, and the single index and the reflectance follow from the mean electronic permittivity. The principal indices are listed lowest first, and the birefringence is their spread.", "Tensors have x along a and y in the plane of a and b, and a Born tensor is that of the atom at its site's listed position, with a row for each direction of the field. An element's sites are numbered in the structure's order.", "The structure's stability wasn't tested in HSE06.", "The remaining notes are on the crystal's structure and ground state.", "The gap in r²SCAN+rVV10 is typically 20 to 30% too narrow, by our tests."], "caution": "Some of these results are doubtful; see the notes after them.", "values": {"electronic_permittivity": 6.36, "refractive_index": 2.52, "principal_refractive_indices": [2.495, 2.525, 2.547], "birefringence": 0.051, "reflectance_below_the_gap": 0.187, "electronic_polarisability_Å3_per_formula_unit": 39.4, "electronic_permittivity_tensor": [[6.49, 0, 0], [0, 6.23, 0], [0, 0, 6.38]], "born_charges_e": [{"site": "Y1", "mean": 3.55, "tensor": [[3.76, 0, 0], [0, 3.45, -0.26], [0, -0.12, 3.44]]}, {"site": "Y2", "mean": 3.77, "tensor": [[4.08, 0.28, 0.2], [0.07, 3.61, -0.04], [0.06, -0.02, 3.61]]}, {"site": "Al", "mean": 2.46, "tensor": [[2.14, 0, 0], [0, 2.18, -0.19], [0, 0.03, 3.07]]}, {"site": "Se1", "mean": -2.23, "tensor": [[-1.92, 0, 0], [0, -1.98, 0.02], [0, 0.15, -2.8]]}, {"site": "Se2", "mean": -2.28, "tensor": [[-2.34, 0, 0], [0, -2.38, 0.37], [0, 0.38, -2.12]]}, {"site": "Se3", "mean": -2.4, "tensor": [[-2.74, -0.07, -0.54], [0.02, -1.9, -0.12], [-0.23, -0.09, -2.56]]}, {"site": "Se4", "mean": -2.12, "tensor": [[-2.16, 0.34, 0.11], [0.47, -2.35, -0.27], [0.27, -0.23, -1.85]]}]}, "structure": {"cell": {"a": 11.152, "b": 13.795, "c": 6.698}, "sites": [["Y", "4a", 0, 0.0969, 0], ["Y", "8b", 0.183, 0.4014, 0.0986], ["Al", "4a", 0, 0.2973, 0.6368], ["Se", "4a", 0, 0.2813, 0.2836], ["Se", "4a", 0, 0.4585, 0.7785], ["Se", "8b", 0.1633, 0.0344, 0.2978], ["Se", "8b", 0.1668, 0.2321, 0.813]], "relaxed_in": "r²SCAN+rVV10", "starting_structure": "a calculated one from the Alexandria database"}, "ground_state": {"method": "r²SCAN+rVV10", "program": "dft", "energy_above_hull_meV_per_atom": 2, "magnetic_order": "none"}, "notes_on_the_results": {"notes": ["Those differ slightly, which adds to the error of any difference between the runs, and can by itself fail a check.", "The field's k-mesh was a little too coarse. So HSE06's response is corrected by two thirds of the change that r²SCAN shows from that mesh to a converged one, since HSE06's electronic permittivity changed by about that share in our tests. Uncorrected, the mean electronic permittivity is 6.15."]}, "run_times": {"this_property": ["HSE06 single point (20 atoms, 8 k-points): 45 s on 16 vCPUs (Intel Xeon).", "HSE06 DFPT permittivity and Born charges with their ground state (20 atoms, 8 k-points): 11 min on 32 vCPUs (Intel Xeon).", "r²SCAN DFPT permittivity and Born charges with their ground state (20 atoms, 8 k-points): 2.2 min on 16 vCPUs (Intel Xeon).", "r²SCAN DFPT permittivity and Born charges with their ground state (20 atoms, 32 k-points, 150-point k-mesh for the density and further k-points of its own for the field's response): 9 s on one H100 GPU.", "Together these used 6.6 vCPU-hours and 9 s of an H100."]}}